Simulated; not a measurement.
{"formula": "HgGaPaCl6", "space_group": "P-31c", "property": "electric field gradients and quadrupole couplings", "method": {"name": "r²SCAN+rVV10", "program": "dft", "known_error": "These runs use's own PAW data, which differ from the ground state's."}, "notes": ["The gradients are for atoms at rest. Vzz is the tensor's principal value of largest size. A coupling is the size of eQVzz/h, for the isotope's tabulated quadrupole moment Q (Stone, IAEA, INDC(NDS)-0833, 2021).", "Spin–orbit coupling is left out, which can move the gradients at and beside Hg and Pa. In our tests it moved some heavy elements' by next to nothing, and Bi's in Bi₂Se₃ by over half.", "We haven't compared a gradient at Hg with measurement, so the known error doesn't cover it.", "The remaining notes are on the crystal's structure and ground state.", "Few compounds of Pa have been made, so a missing competing phase is likelier than usual.", "Where empty 5f levels set the gap, that in r²SCAN+rVV10 can be far narrower than a hybrid functional's, and we haven't tested it against measurement.", "With spin–orbit coupling a gap in r²SCAN+rVV10 is usually too narrow, so it needn't be nearer the real one than the gap without."], "caution": "Some of these results are doubtful; see the notes after them.", "values": {"sites": {"Hg": {"Vzz_1e21_V_per_m2": 1.14, "asymmetry": 0.0, "Vzz_axis": "along c", "isotope": "201Hg", "quadrupole_coupling_size_MHz": 10.7, "highest_NQR_line_MHz": 5.35}, "Ga": {"Vzz_1e21_V_per_m2": 0.46, "asymmetry": 0.0, "isotope": "69Ga", "quadrupole_coupling_size_MHz": 1.91, "highest_NQR_line_MHz": 0.957}, "Pa": {"Vzz_1e21_V_per_m2": 2.96, "asymmetry": 0.0}, "Cl": {"Vzz_1e21_V_per_m2": 3.2, "asymmetry": 0.82, "isotope": "35Cl", "quadrupole_coupling_size_MHz": 6.33, "highest_NQR_line_MHz": 3.5}}}, "structure": {"cell": {"a": 7.502, "c": 12.62}, "sites": [["Hg", "2b", 0, 0, 0], ["Ga", "2c", "1/3", "2/3", 0.25], ["Pa", "2d", "2/3", "1/3", 0.25], ["Cl", "12i", 0.0394, 0.4042, 0.6333]], "relaxed_in": "r²SCAN+rVV10", "starting_structure": "a calculated one from the Alexandria database"}, "ground_state": {"method": "r²SCAN+rVV10", "program": "dft", "energy_above_hull_meV_per_atom": 150, "magnetic_order": "none"}, "notes_on_the_results": {"notes": ["Where the asymmetry is near 1, Vzz's sign and axis say little.", "The remaining notes are on the crystal's structure and ground state.", "The crystal's relaxation moved far from the starting structure.", "The crystal's strongest bonds, judged by their lengths, formed layers before its relaxation, and now form a three-dimensional network."]}, "run_times": {"this_property": ["r²SCAN+rVV10 single point with electric field gradients (18 atoms, 75 k-points): 57 s on 4 vCPUs (Intel Xeon)."]}}